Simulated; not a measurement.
{"series": "Be on Al in InAlP₂", "what_changes": "the dopant's concentration, and with it the shape of its ordered array", "about": "These values are gathered from the members' own records, and the series may have further members that aren't given here. A pair of members is compared in the methods that have both. The methods disagree on it if two put it in opposite orders, each by more than any stated margin, and it's otherwise too close to tell if one is within that margin. Signs are counted likewise. A percentage is null where the mean size is within the margin. Agreement between methods doesn't show that they're right.", "quantities": [{"quantity": "free electrons for each dopant, with holes negative", "methods_and_checks": ["Plane-wave PAW calculations in VASP 6.6.1 (our patched build) of ordered supercells with the undoped lattice, on r²SCAN's structures (with rVV10 in a layered host), with no spin–orbit coupling. Our own script unfolds their bands onto the host's."], "members": [{"member": "3.12% of the Al sites (3.4×10²⁰ cm⁻³)", "note": "In TASK the conduction edge is another state than in the other methods.", "r²SCAN": -1.0, "TASK": -1.0, "LAK": -1.0}, {"member": "6.25% of the Al sites (6.8×10²⁰ cm⁻³)", "note": "In TASK the conduction edge is another state than in the other methods.", "HSE06": -1.0, "r²SCAN": -1.0, "TASK": -1.0, "LAK": -1.0}, {"member": "12.5% of the Al sites (1.4×10²¹ cm⁻³)", "note": "In TASK the conduction edge is another state than in the other methods.", "HSE06": -1.0, "r²SCAN": -1.0, "TASK": -1.0, "LAK": -1.0}], "agreement": {"margin": 0.15, "all methods": {"on_each_member's_sign": {"agree": 3, "disagree": 0}, "on_each_pair's_order": {"agree": 0, "disagree": 0, "too_close_to_tell": 3}}, "TASK against r²SCAN": {"on_each_member's_sign": {"agree": 3, "disagree": 0}, "on_each_pair's_order": {"agree": 0, "disagree": 0, "too_close_to_tell": 3}, "mean_difference": 0.0, "mean_absolute_difference_as_percent_of_the_mean_size": 0.0, "mean_absolute_difference_in_changes_between_members_as_percent_of_their_mean_size": null}, "LAK against r²SCAN": {"on_each_member's_sign": {"agree": 3, "disagree": 0}, "on_each_pair's_order": {"agree": 0, "disagree": 0, "too_close_to_tell": 3}, "mean_difference": 0.0, "mean_absolute_difference_as_percent_of_the_mean_size": 0.0, "mean_absolute_difference_in_changes_between_members_as_percent_of_their_mean_size": null}, "HSE06 against r²SCAN": {"on_each_member's_sign": {"agree": 2, "disagree": 0}, "on_each_pair's_order": {"agree": 0, "disagree": 0, "too_close_to_tell": 1}, "mean_difference": 0.0, "mean_absolute_difference_as_percent_of_the_mean_size": 0.0, "mean_absolute_difference_in_changes_between_members_as_percent_of_their_mean_size": null}}}, {"quantity": "the change in the gap between the host's band edges, at the undoped lattice, in eV", "methods_and_checks": ["Plane-wave PAW calculations in VASP 6.6.1 (our patched build) of ordered supercells with the undoped lattice, on r²SCAN's structures (with rVV10 in a layered host), with no spin–orbit coupling. Our own script unfolds their bands onto the host's. None of these functionals has the carriers' dynamical screening, which narrows a real doped crystal's gap, and only the hybrid has part of their exchange. The gap's narrowing by carriers missed our check: for Si in β-Ga₂O₃ and Zn in GaAs, HSE06 gave only about 12% of that inferred from measurements, and the meta-GGAs about 5%. For 11 isovalent dopants in tetrahedral hosts and In₂O₃, HSE06's change of gap, with the lattice free, always had the measured sign, and a median error of 0.02 eV, or 18% (15 to 34% in the meta-GGAs). It missed our check on the differences between one host's dopants. The array's shape matters. For 147 dopants in two shapes of cell, scaled to one concentration, r²SCAN's change of gap differed by a median of 0.012 eV (28% of it), and for one in ten by over 0.04 eV, or more than its own size. The edges are the host's own, at Γ and at M, and each is the mean of any states that the dopant splits, at one k-point of the cell. Its own states, a split-off one or another valley may lie further into the gap."], "members": [{"member": "3.12% of the Al sites (3.4×10²⁰ cm⁻³)", "note": "In TASK the conduction edge is another state than in the other methods.", "r²SCAN": -0.014, "TASK": -0.035, "LAK": -0.018}, {"member": "6.25% of the Al sites (6.8×10²⁰ cm⁻³)", "note": "In TASK the conduction edge is another state than in the other methods.", "HSE06": -0.047, "r²SCAN": -0.01, "TASK": -0.053, "LAK": -0.015}, {"member": "12.5% of the Al sites (1.4×10²¹ cm⁻³)", "note": "In TASK the conduction edge is another state than in the other methods.", "HSE06": -0.055, "r²SCAN": -0.007, "TASK": -0.079, "LAK": -0.012}], "agreement": {"margin": 0.01, "all methods": {"on_each_member's_sign": {"agree": 1, "disagree": 0, "too_close_to_tell": 2}, "on_each_pair's_order": {"agree": 0, "disagree": 0, "too_close_to_tell": 3}}, "TASK against r²SCAN": {"on_each_member's_sign": {"agree": 1, "disagree": 0, "too_close_to_tell": 2}, "on_each_pair's_order": {"agree": 0, "disagree": 0, "too_close_to_tell": 3}, "mean_difference": -0.0453, "mean_absolute_difference_as_percent_of_the_mean_size": 438.7, "mean_absolute_difference_in_changes_between_members_as_percent_of_their_mean_size": null}, "LAK against r²SCAN": {"on_each_member's_sign": {"agree": 1, "disagree": 0, "too_close_to_tell": 2}, "on_each_pair's_order": {"agree": 0, "disagree": 0, "too_close_to_tell": 3}, "mean_difference": -0.00467, "mean_absolute_difference_as_percent_of_the_mean_size": 45.2, "mean_absolute_difference_in_changes_between_members_as_percent_of_their_mean_size": null}, "HSE06 against r²SCAN": {"on_each_member's_sign": {"agree": 0, "disagree": 0, "too_close_to_tell": 2}, "on_each_pair's_order": {"agree": 0, "disagree": 0, "too_close_to_tell": 1}, "mean_difference": -0.0425, "mean_absolute_difference_as_percent_of_the_mean_size": null, "mean_absolute_difference_in_changes_between_members_as_percent_of_their_mean_size": null}}}, {"quantity": "the change in the gap once the lattice is free, in eV", "methods_and_checks": ["Plane-wave PAW calculations in VASP 6.6.1 (our patched build) of ordered supercells with the undoped lattice, on r²SCAN's structures (with rVV10 in a layered host), with no spin–orbit coupling. Our own script unfolds their bands onto the host's. None of these functionals has the carriers' dynamical screening, which narrows a real doped crystal's gap, and only the hybrid has part of their exchange. The gap's narrowing by carriers missed our check: for Si in β-Ga₂O₃ and Zn in GaAs, HSE06 gave only about 12% of that inferred from measurements, and the meta-GGAs about 5%. For 11 isovalent dopants in tetrahedral hosts and In₂O₃, HSE06's change of gap, with the lattice free, always had the measured sign, and a median error of 0.02 eV, or 18% (15 to 34% in the meta-GGAs). It missed our check on the differences between one host's dopants. The array's shape matters. For 147 dopants in two shapes of cell, scaled to one concentration, r²SCAN's change of gap differed by a median of 0.012 eV (28% of it), and for one in ten by over 0.04 eV, or more than its own size. The edges are the host's own, at Γ and at M, and each is the mean of any states that the dopant splits, at one k-point of the cell. Its own states, a split-off one or another valley may lie further into the gap. To that is added the undoped host's change of gap, in r²SCAN, under the strain that would free the doped cell."], "members": [{"member": "3.12% of the Al sites (3.4×10²⁰ cm⁻³)", "note": "In TASK the conduction edge is another state than in the other methods.", "r²SCAN": -0.028, "LAK": -0.032}, {"member": "6.25% of the Al sites (6.8×10²⁰ cm⁻³)", "note": "In TASK the conduction edge is another state than in the other methods.", "HSE06": -0.072, "r²SCAN": -0.035, "LAK": -0.04}, {"member": "12.5% of the Al sites (1.4×10²¹ cm⁻³)", "note": "In TASK the conduction edge is another state than in the other methods.", "HSE06": -0.098, "r²SCAN": -0.049, "LAK": -0.054}], "agreement": {"margin": 0.01, "all methods": {"on_each_member's_sign": {"agree": 3, "disagree": 0}, "on_each_pair's_order": {"agree": 2, "disagree": 0, "too_close_to_tell": 1}}, "LAK against r²SCAN": {"on_each_member's_sign": {"agree": 3, "disagree": 0}, "on_each_pair's_order": {"agree": 2, "disagree": 0, "too_close_to_tell": 1}, "mean_difference": -0.00467, "mean_absolute_difference_as_percent_of_the_mean_size": 12.5, "mean_absolute_difference_in_changes_between_members_as_percent_of_their_mean_size": 4.8}, "HSE06 against r²SCAN": {"on_each_member's_sign": {"agree": 2, "disagree": 0}, "on_each_pair's_order": {"agree": 1, "disagree": 0}, "mean_difference": -0.043, "mean_absolute_difference_as_percent_of_the_mean_size": 102.4, "mean_absolute_difference_in_changes_between_members_as_percent_of_their_mean_size": 85.7}}}, {"quantity": "the Fermi level's depth into the valence band, in eV", "methods_and_checks": ["Plane-wave PAW calculations in VASP 6.6.1 (our patched build) of ordered supercells with the undoped lattice, on r²SCAN's structures (with rVV10 in a layered host), with no spin–orbit coupling. Our own script unfolds their bands onto the host's. The rise of the absorption edge, or of the Fermi level over the valence edge, missed our check: for 10 donors in oxides and GaN, HSE06's was always above the measured one, by a median of 0.24 eV, or 82%, and the meta-GGAs' by 0.23 to 0.29 eV. It had the right order in 39 of the 41 pairs of one lab's samples that differ by over 0.05 eV. Between two shapes of cell, for 120 donors and acceptors in r²SCAN, the dopant's effect on the Fermi level differed by a median of 0.006 eV (2% of its depth), and for one in ten by over 0.04 eV (9%). Its effect on the mass differed by under 4% of the mass for nine in ten."], "members": [{"member": "3.12% of the Al sites (3.4×10²⁰ cm⁻³)", "note": "In TASK the conduction edge is another state than in the other methods.", "r²SCAN": 0.149, "TASK": 0.153, "LAK": 0.139}, {"member": "6.25% of the Al sites (6.8×10²⁰ cm⁻³)", "note": "In TASK the conduction edge is another state than in the other methods.", "HSE06": 0.232, "r²SCAN": 0.211, "TASK": 0.216, "LAK": 0.197}, {"member": "12.5% of the Al sites (1.4×10²¹ cm⁻³)", "note": "In TASK the conduction edge is another state than in the other methods.", "HSE06": 0.316, "r²SCAN": 0.294, "TASK": 0.301, "LAK": 0.276}], "agreement": {"margin": 0.03, "all methods": {"on_each_member's_sign": {"agree": 3, "disagree": 0}, "on_each_pair's_order": {"agree": 3, "disagree": 0}}, "TASK against r²SCAN": {"on_each_member's_sign": {"agree": 3, "disagree": 0}, "on_each_pair's_order": {"agree": 3, "disagree": 0}, "mean_difference": 0.00533, "mean_absolute_difference_as_percent_of_the_mean_size": 2.4, "mean_absolute_difference_in_changes_between_members_as_percent_of_their_mean_size": 2.1}, "LAK against r²SCAN": {"on_each_member's_sign": {"agree": 3, "disagree": 0}, "on_each_pair's_order": {"agree": 3, "disagree": 0}, "mean_difference": -0.014, "mean_absolute_difference_as_percent_of_the_mean_size": 6.4, "mean_absolute_difference_in_changes_between_members_as_percent_of_their_mean_size": 5.5}, "HSE06 against r²SCAN": {"on_each_member's_sign": {"agree": 2, "disagree": 0}, "on_each_pair's_order": {"agree": 1, "disagree": 0}, "mean_difference": 0.0215, "mean_absolute_difference_as_percent_of_the_mean_size": 8.5, "mean_absolute_difference_in_changes_between_members_as_percent_of_their_mean_size": 1.2}}}, {"quantity": "the holes' optical mass, in free electron masses", "methods_and_checks": ["Plane-wave PAW calculations in VASP 6.6.1 (our patched build) of ordered supercells with the undoped lattice, on r²SCAN's structures (with rVV10 in a layered host), with no spin–orbit coupling. Our own script unfolds their bands onto the host's. The masses missed our check against measured plasma energies: for 10 pairs of host and dopant, HSE06's median error was 32%, and the meta-GGAs' 19 to 34%. In HSE06, Mo in In₂O₃ got no mass, and counts as a miss. P in Ge was within 1%, Sn in In₂O₃ about 10% too light, C in GaAs 45% too heavy, and Nb in SrTiO₃ 65% too light. Two labs' masses for Al in ZnO themselves differ by a factor of 1.8. Between two shapes of cell, for 120 donors and acceptors in r²SCAN, the dopant's effect on the Fermi level differed by a median of 0.006 eV (2% of its depth), and for one in ten by over 0.04 eV (9%). Its effect on the mass differed by under 4% of the mass for nine in ten."], "members": [{"member": "3.12% of the Al sites (3.4×10²⁰ cm⁻³)", "note": "In TASK the conduction edge is another state than in the other methods.", "r²SCAN": 0.585, "TASK": 0.577, "LAK": 0.633}, {"member": "6.25% of the Al sites (6.8×10²⁰ cm⁻³)", "note": "In TASK the conduction edge is another state than in the other methods.", "HSE06": 0.623, "r²SCAN": 0.669, "TASK": 0.654, "LAK": 0.711}, {"member": "12.5% of the Al sites (1.4×10²¹ cm⁻³)", "note": "In TASK the conduction edge is another state than in the other methods.", "HSE06": 0.648, "r²SCAN": 0.685, "TASK": 0.665, "LAK": 0.722}], "agreement": {"margin": 0.05, "all methods": {"on_each_member's_sign": {"agree": 3, "disagree": 0}, "on_each_pair's_order": {"agree": 2, "disagree": 0, "too_close_to_tell": 1}}, "TASK against r²SCAN": {"on_each_member's_sign": {"agree": 3, "disagree": 0}, "on_each_pair's_order": {"agree": 2, "disagree": 0, "too_close_to_tell": 1}, "mean_difference": -0.0143, "mean_absolute_difference_as_percent_of_the_mean_size": 2.2, "mean_absolute_difference_in_changes_between_members_as_percent_of_their_mean_size": 12.0}, "LAK against r²SCAN": {"on_each_member's_sign": {"agree": 3, "disagree": 0}, "on_each_pair's_order": {"agree": 2, "disagree": 0, "too_close_to_tell": 1}, "mean_difference": 0.0423, "mean_absolute_difference_as_percent_of_the_mean_size": 6.5, "mean_absolute_difference_in_changes_between_members_as_percent_of_their_mean_size": 11.0}, "HSE06 against r²SCAN": {"on_each_member's_sign": {"agree": 2, "disagree": 0}, "on_each_pair's_order": {"agree": 0, "disagree": 0, "too_close_to_tell": 1}, "mean_difference": -0.0415, "mean_absolute_difference_as_percent_of_the_mean_size": 6.1, "mean_absolute_difference_in_changes_between_members_as_percent_of_their_mean_size": null}}}, {"quantity": "the holes' optical mass over that of the undoped host's rigid bands with as many, less one, in %", "methods_and_checks": ["Plane-wave PAW calculations in VASP 6.6.1 (our patched build) of ordered supercells with the undoped lattice, on r²SCAN's structures (with rVV10 in a layered host), with no spin–orbit coupling. Our own script unfolds their bands onto the host's. Between two shapes of cell, for 120 donors and acceptors in r²SCAN, the dopant's effect on the Fermi level differed by a median of 0.006 eV (2% of its depth), and for one in ten by over 0.04 eV (9%). Its effect on the mass differed by under 4% of the mass for nine in ten."], "members": [{"member": "3.12% of the Al sites (3.4×10²⁰ cm⁻³)", "note": "In TASK the conduction edge is another state than in the other methods.", "r²SCAN": 0.0, "TASK": 0.0, "LAK": 0.0}, {"member": "6.25% of the Al sites (6.8×10²⁰ cm⁻³)", "note": "In TASK the conduction edge is another state than in the other methods.", "HSE06": -1.0, "r²SCAN": 2.0, "TASK": 2.0, "LAK": 2.0}, {"member": "12.5% of the Al sites (1.4×10²¹ cm⁻³)", "note": "In TASK the conduction edge is another state than in the other methods.", "HSE06": -2.0, "r²SCAN": -1.0, "TASK": -1.0, "LAK": -1.0}], "agreement": {"margin": 8.0, "all methods": {"on_each_member's_sign": {"agree": 0, "disagree": 0, "too_close_to_tell": 3}, "on_each_pair's_order": {"agree": 0, "disagree": 0, "too_close_to_tell": 3}}, "TASK against r²SCAN": {"on_each_member's_sign": {"agree": 0, "disagree": 0, "too_close_to_tell": 3}, "on_each_pair's_order": {"agree": 0, "disagree": 0, "too_close_to_tell": 3}, "mean_difference": 0.0, "mean_absolute_difference_as_percent_of_the_mean_size": null, "mean_absolute_difference_in_changes_between_members_as_percent_of_their_mean_size": null}, "LAK against r²SCAN": {"on_each_member's_sign": {"agree": 0, "disagree": 0, "too_close_to_tell": 3}, "on_each_pair's_order": {"agree": 0, "disagree": 0, "too_close_to_tell": 3}, "mean_difference": 0.0, "mean_absolute_difference_as_percent_of_the_mean_size": null, "mean_absolute_difference_in_changes_between_members_as_percent_of_their_mean_size": null}, "HSE06 against r²SCAN": {"on_each_member's_sign": {"agree": 0, "disagree": 0, "too_close_to_tell": 2}, "on_each_pair's_order": {"agree": 0, "disagree": 0, "too_close_to_tell": 1}, "mean_difference": -2.0, "mean_absolute_difference_as_percent_of_the_mean_size": null, "mean_absolute_difference_in_changes_between_members_as_percent_of_their_mean_size": null}}}, {"quantity": "the lattice's mean linear strain over the dopants' density, in Å³", "methods_and_checks": ["r²SCAN in VASP 6.6.1 (our patched build): the stress of an ordered supercell, relaxed at the undoped lattice, over the host's stiffness. Against measured lattices, for 17 dopants in Si, Ge, diamond, GaAs, GaSb and two oxides, the median error in the strain over the dopants' density was 0.25 Å³, or 9%, with every sign right, which passed our check. In those oxides, Nb's in SrTiO₃ was 1% too large, and Sn's in In₂O₃ 37% too small. It has no layered host."], "members": [{"member": "3.12% of the Al sites (3.4×10²⁰ cm⁻³)", "note": "In TASK the conduction edge is another state than in the other methods.", "r²SCAN": -3.68}, {"member": "6.25% of the Al sites (6.8×10²⁰ cm⁻³)", "note": "In TASK the conduction edge is another state than in the other methods.", "r²SCAN": -3.66}, {"member": "12.5% of the Al sites (1.4×10²¹ cm⁻³)", "note": "In TASK the conduction edge is another state than in the other methods.", "r²SCAN": -3.65}]}]}